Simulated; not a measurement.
{"fragment": "CH3C(CH3)N", "formula": "C3H6N", "face": "Mo(110)", "about": "Part of a network of reactions for the thermal atomic layer deposition of Mo on itself. The slab was cut from the crystal at rev-vdW-DF2's lattice (a = 3.149 Å), and is 6.7 Å thick, with its lowest 50% of atoms held. In rev-vdW-DF2's tests of this slab with Cl, CO and an adatom, a finer k-mesh than the energies' moved an energy of adsorption by up to 0.03 eV (1.5%), a wider cell (where the site was the same) by 0.02 eV (0.8%), and more held layers by 0.02 eV (0.9%), where the percentages are of those energies' mean size. ", "method": "Plane-wave PAW DFT. rev-vdW-DF2 made the structures and vibrations, from starts that learned potentials proposed, and r²SCAN+rVV10, optB88-vdW and RPBE are single points on those structures. optB88-vdW is close kin to rev-vdW-DF2, so their agreement shows little, and RPBE has no dispersion, so it binds large fragments too weakly. A star marks what is adsorbed. Each fragment is alone in its cell on a clean face, where a film that grows is crowded and rough. Energies are electronic, with no zero-point energy unless they say so. The slab is Mo64, with its lowest 32 atoms held, in a cell of 1.12 nm² by 25 Å, with a dipole correction. Its k-mesh is 2×2 shifted for structures and 3×3 for energies, which are extrapolated from a Gaussian smearing of 0.2 eV. Each energy had a search for lower electronic states. rev-vdW-DF2's also tested for a magnet, and the other methods have spin only where it found one. Free molecules and solids were relaxed in rev-vdW-DF2 too, in cells and meshes of their own, and each method has one cutoff for them and the slab. Atoms count as bonded within 1.22 times the sum of their covalent radii plus 0.1 Å, and hollows of different stacking aren't told apart. Wavenumbers are with the slab held still, so by the reduced mass the stretch of a bond to one of its atoms is too low, by up to about half where that atom is much the lighter.", "search": "The learned potential PET-MAD relaxed 56 starts, which were made by docking it at random sites. It then tried 32 changes to the lowest. Another learned potential relaxed 96 more starts. DFT relaxed 2 of the proposed structures.", "known_errors": ["Against 9 binding energies of H, O and small molecules on Ru, Rh and Ir, derived from measurements, the mean absolute error was 0.33 eV (29% of the mean size) in rev-vdW-DF2, 0.49 (43%) in r²SCAN+rVV10, 0.33 (29%) in optB88-vdW and 0.29 (25%) in RPBE. In rev-vdW-DF2, all of them were too strong. RPBE's error is mostly that of NH₃ and two alkanes, which it binds too weakly or not at all. In rev-vdW-DF2, 7 differences between them of over 0.2 eV (0.61 on average) were 25% off, and 100% had the right sign. So rev-vdW-DF2 missed our pass mark (0.2 eV and 25%, with differences under 50% off and 85% right in sign). Trends between faces are barely tested. No measured case had a halogen, a precursor or a large ligand, or was on Mo or a compound.", "A random 75 early fragments were searched again, about three times as hard and from another seed. In rev-vdW-DF2 that found a state over 0.1 eV lower (3% of a mean formation energy) in 6 of them, by at most 0.8 eV. The larger ones among them had had about 50 to 65 starts on PET-MAD, where later ones have 112."], "formation_energy_eV": {"reaction": "3 CH4(g) + NH3(g) → CH3C(CH3)N* + 4.5 H2(g)", "rev-vdW-DF2": 0.67, "r²SCAN+rVV10": 0.91, "optB88-vdW": 0.62, "RPBE": 2.14, "range": "1.52 eV, 140% of their mean size (0.29 eV without RPBE)", "signs": "agree"}, "in_rev-vdW-DF2": {"bonded": "C to 1 Mo; N to 3 Mo", "bonds_to_the_slab_Å": {"C5–Mo(s)": [2.3], "N10–Mo(s)": [2.06, 2.09, 2.18]}, "own_bonds_Å": {"C1–C5": 1.51, "C5–C6": 1.51, "C5–N10": 1.39}, "bader_charge_e": -0.98, "bader_charges_e": {"C1": 0.02, "C5": 0.26, "C6": 0.02, "N10": -1.27}, "work_function_eV": {"clean": 4.84, "with_it": 4.37}, "d_band_centre_of_the_bonded_atoms_when_clean_eV": -0.21, "largest_move_of_a_slab_atom_Å": 0.13, "wavenumbers_cm-1": "78 116 139 209 225 240 268 337 413 514 542 794 906 948 982 1031 1161 1265 1332 1344 1363 1413 1417 1432 2729 2883 2889 2953 3011 3017", "poses_and_their_eV_above_it_on_the_structures_mesh": [["C to 1 Mo; N to 3 Mo", 0.0], ["C to 1 Mo; N to 3 Mo", 0.2]], "structure_Å": "C1 0.00 0.00 2.92; H2 0.89 0.07 2.24; H3 0.24 0.69 3.75; H4 -0.05 -1.02 3.31; C5 -1.30 0.40 2.26; C6 -2.50 0.31 3.18; H7 -2.35 0.95 4.07; H8 -3.42 0.63 2.68; H9 -2.64 -0.73 3.54; N10 -1.25 1.45 1.35; Mo(s) -1.61 -0.28 0.08; Mo(s) 0.15 2.25 0.07; Mo(s) -2.63 2.34 0.07"}, "run_times": ["a search for a fragment's poses with the learned potential PET-MAD (74 atoms): 152 s on 16 vCPUs (AMD EPYC).", "relaxations with a learned potential, and not DFT (74 atoms): 12 s on one shared H100.", "rev-vdW-DF2 relaxation of a slab, 3 runs (64 to 74 atoms): 29 to 95 s each on 16 vCPUs (AMD EPYC).", "rev-vdW-DF2 single point on a slab, with a search for lower electronic states, 3 runs (64 to 74 atoms): 20 to 281 s each on 16 vCPUs (AMD EPYC).", "r²SCAN+rVV10 single point on a slab, with a search for lower electronic states, 2 runs (64 to 74 atoms): 118 to 166 s each on 16 vCPUs (AMD EPYC).", "optB88-vdW single point on a slab, with a search for lower electronic states, 2 runs (64 to 74 atoms): 41 to 49 s each on 16 vCPUs (AMD EPYC).", "RPBE single point on a slab, with a search for lower electronic states, 2 runs (64 to 74 atoms): 41 to 45 s each on 16 vCPUs (AMD EPYC).", "rev-vdW-DF2 force constants of an adsorbate by finite differences in the DFT code, 2 runs (74 atoms): 377 to 484 s each on 16 vCPUs (AMD EPYC)."]}